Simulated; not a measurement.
{"formula": "Pr2H2SeS", "space_group": "P-3m1", "property": "effective masses", "method": {"name": "r²SCAN without spin–orbit coupling or phonons, as the bare bands' conductivity masses, averaged over each edge's carriers at 300 K", "program": "Our DFT code and BoltzTraP2 26.3.1", "known_error": "We have no test with 4f electrons in the core, and in our tests against HSE06 with spin–orbit coupling, r²SCAN's mean masses were 8% off for the electrons of 12 semiconductors and 13% off for the holes of nine, which were mostly too light."}, "notes": ["A carrier's mass is the harmonic mean over directions.", "The distance to the next band is the least at one k-point, among the states within 0.1 eV of the edge.", "Real 4f levels, which are left out, can lie within the gap, and then take the place of a band edge.", "The remaining notes are on the crystal's structure and ground state.", "Pr is calculated as trivalent, with its 4f electrons held in the core, so their moment and levels are left out. Its PAW file is pslibrary's, regenerated with an added f projector that was set by agreement with VASP.", "The gap in r²SCAN is usually too narrow, but the 4f levels that are left out, above all Pr's and Tb's, can really lie inside a wide gap, and make the real one narrower still."], "values": {"electron_mass_mₑ": 0.39, "electron_masses_by_direction_mₑ": {"in the ab plane": 0.34, "along c": 0.55}, "electron_density_of_states_mass_mₑ": 0.55, "effective_density_of_conduction_states_at_300_K_per_cm3": 1e+19, "conduction_bottom_at": "Γ", "distance_to_the_next_conduction_band_eV": 0.0, "hole_mass_mₑ": 0.36, "hole_masses_by_direction_mₑ": {"in the ab plane": 0.24, "along c": 10}, "hole_density_of_states_mass_mₑ": 0.74, "effective_density_of_valence_states_at_300_K_per_cm3": 1.6e+19, "valence_top_at": "Γ", "distance_to_the_next_valence_band_eV": 0.21}, "structure": {"cell": {"a": 4.015, "c": 7.852}, "sites": [["Pr", "2d", "1/3", "2/3", 0.2584], ["H", "2d", "1/3", "2/3", 0.7431], ["Se", "1a", 0, 0, 0], ["S", "1b", 0, 0, 0.5]], "relaxed_in": "r²SCAN", "starting_structure": "a calculated one from the Alexandria database"}, "ground_state": {"method": "r²SCAN", "program": "our DFT code", "energy_above_hull_meV_per_atom": 1, "magnetic_order_without_4f_moments": "none"}, "run_times": {"this_property": ["Our DFT code, r²SCAN single point with band energies, 6 runs (6 atoms, 108 k-points): from 6 s (bands at 124 k-points) to 13 s (bands at 320 k-points) on 4 vCPUs (Intel Xeon), summing to 59 s.", "BoltzTraP2, band interpolation and Boltzmann transport (6 atoms, 5 bands, 379 irreducible k-points): 26 s on 4 vCPUs (AMD EPYC).", "Together these used 5.7 vCPU-minutes."]}}